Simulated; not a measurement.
{"formula": "Zr3TiN", "space_group": "Pm-3m", "property": "plasma frequency and Fermi velocity", "method": {"name": "r²SCAN", "program": "The DFT code and BoltzTraP2 26.3.1", "known_error": "In our tests on 28 metals, its plasma frequencies missed the measured ones by 13% in the median and were mostly too high, most of all in the magnets Fe and FeSn, at 1.7 and 2.6 times the measured."}, "notes": ["BoltzTraP2 interpolated the bands from 120 irreducible k-points. The sums over the Fermi surface are at 300 K, without spin–orbit coupling. The plasma frequency is Drude's, unscreened. All electrons are taken to have one mean free path λ, which isn't calculated. Correlations that make electrons heavier are left out.", "These are the figures of the magnetic order that is given, and can change much with that order.", "The remaining notes are on the crystal's structure and ground state.", "r²SCAN can give a metal moments that are too large, or that the real one lacks, and can choose the wrong order."], "structure": {"cell": {"a": 4.505}, "sites": [["Zr", "3c", 0, 0.5, 0.5], ["Ti", "1a", 0, 0, 0], ["N", "1b", 0.5, 0.5, 0.5]], "relaxed_in": "r²SCAN", "starting_structure": "a calculated one from the Alexandria database"}, "values": {"plasma_frequency_eV": 3.02, "rms_fermi_velocity_1e5_m_per_s": 3.37, "resistivity_times_mean_free_path_1e-16_ohm_m2": 18.6}, "ground_state": {"method": "r²SCAN", "program": "dft", "energy_above_hull_meV_per_atom": 77, "magnetic_order": "antiferromagnetic"}, "notes_on_the_results": {"notes": ["On their own k-mesh, these sums have 0.56 states per eV and atom at the Fermi level."]}, "run_times": {"this_property": ["r²SCAN single point with band energies (10 atoms, 8×8×8 k-mesh, bands at 22 k-points, spin-polarised): 20 s on 4 vCPUs (AMD EPYC).", "r²SCAN single point with band energies, 4 runs (10 atoms, 8×8×8 k-mesh, spin-polarised): from 10 s (bands at 56 k-points) to 33 s (bands at 320 k-points) on 16 vCPUs (AMD EPYC), summing to 87 s.", "BoltzTraP2, band interpolation and Boltzmann transport, 3 runs (10 atoms): from 4 s (12 bands, 22 irreducible k-points) to 6 s (14 bands, 120 irreducible k-points) on 4 vCPUs (AMD EPYC), summing to 16 s.", "Together these used 26 vCPU-minutes."]}}